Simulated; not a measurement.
{"formula": "BaCuScTe3", "space_group": "Cmcm", "property": "band gap under pressure", "method": {"name": "r²SCAN+rVV10, from cells of slightly less and more volume with the shape and atoms relaxed, at 0 K", "program": "dft", "known_error": "In our tests of r²SCAN on nine mostly stiff crystals without moments, the gap's dE/d ln V was on average 1.0 eV from the measured one and its dE/dP 7 meV per GPa, though a soft crystal's error per GPa can be many times that."}, "notes": ["The slopes leave out spin–orbit coupling, which can change them.", "The remaining notes are on the crystal's structure and ground state.", "r²SCAN+rVV10 puts Cu's and Ag's filled d levels too high, so such a compound's gap is typically 0.6 to 1.1 eV too narrow, and can close.", "With spin–orbit coupling a gap in r²SCAN+rVV10 is usually too narrow, so it needn't be nearer the real one than the gap without."], "values": {"gap_slope_with_pressure_meV_per_GPa": -41.4, "gap_slope_with_log_volume_eV": 1.86, "least_direct_gap_slope_with_log_volume_eV": 1.01, "hydrostatic_bulk_modulus_GPa": 44.9}, "structure": {"cell": {"a": 4.317, "b": 14.662, "c": 10.981}, "sites": [["Ba", "4c", 0, 0.2485, 0.25], ["Cu", "4c", 0, 0.5344, 0.25], ["Sc", "4a", 0, 0, 0], ["Te", "4c", 0, 0.9328, 0.25], ["Te", "8f", 0, 0.3672, 0.5523]], "relaxed_in": "r²SCAN+rVV10", "starting_structure": "a calculated one, made by putting other elements into a structure from the Materials Project or the Crystallography Open Database and relaxing it with the learned potential PET-OMat"}, "ground_state": {"method": "r²SCAN+rVV10", "program": "dft", "energy_above_hull_meV_per_atom": 0, "band_gap_eV": 0.42, "band_gap_with_spin_orbit_eV": 0.22, "magnetic_order": "none"}, "notes_on_the_results": {"notes": ["With 2% less and more volume (steps of 0.02 in ln V), and the shape and atoms relaxed, the pressure changes by +0.94 and −0.86 GPa, which is a bulk modulus of 44.9 GPa. Each 1% of volume changes a by 0.27%, b by 0.44% and c by 0.29%.", "The r²SCAN+rVV10 gap changes by −39 meV when squeezed and by +36 meV when stretched, so dE/d ln V is 1.86 eV and dE/dP is −41.4 meV per GPa.", "The least direct gap changes by −21 meV when squeezed and by +19 meV when stretched, so its dE/d ln V is 1.01 eV and its dE/dP is −22.4 meV per GPa."]}, "run_times": {"this_property": ["r²SCAN+rVV10 relaxation in a fixed cell, 6 runs (12 atoms, 120 k-points): from 11 s (1 step) to 20 s (4 steps) on 16 vCPUs (AMD EPYC), summing to 98 s.", "r²SCAN+rVV10 single point with band energies, 3 runs (12 atoms, 80 k-points, bands at 54 k-points): 11 to 14 s each on 16 vCPUs (AMD EPYC), summing to 39 s.", "Together these used 37 vCPU-minutes."]}}